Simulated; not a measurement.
{"formula": "Cd2SnSiAs4", "space_group": "I-4", "property": "Mössbauer parameters", "of": {"nucleus": "119Sn"}, "method": {"name": "r²SCAN+rVV10", "program": "dft", "known_error": "In our tests its isomer shifts missed 27 measured ones by 0.12 mm/s on average, and its splittings were typically a quarter off, and too large for tin(II)."}, "notes": ["The parameters are for atoms at rest. The splitting has the sign of eQVzz, for the excited nucleus's tabulated quadrupole moment Q of −132 mb (Stone, IAEA, INDC(NDS)-0833, 2021).", "The isomer shift is against CaSnO₃ or SnO₂, from the density at the nucleus by a straight line that is fitted to measured shifts. How well it ranks similar crystals hasn't been tested.", "Spin–orbit coupling is left out, which can move the gradients at and beside Sn. In our tests it moved some heavy elements' by next to nothing, and Bi's in Bi₂Se₃ by over half."], "caution": "The crystal's structure or ground state is in some doubt; see the notes after the results.", "structure": {"cell": {"a": 5.999, "c": 11.454}, "sites": [["Cd", "2a", 0, 0, 0], ["Cd", "2c", 0, 0.5, 0.25], ["Sn", "2b", 0, 0, 0.5], ["Si", "2d", 0, 0.5, 0.75], ["As", "8g", 0.228, 0.2697, 0.6333]], "relaxed_in": "r²SCAN+rVV10", "starting_structure": "a calculated one, made by putting other elements into a structure from the Materials Project or the Crystallography Open Database and relaxing it with the learned potential PET-OMat"}, "values": {"sites": {"Sn": {"isomer_shift_mm_per_s": 1.81, "quadrupole_splitting_mm_per_s": 0.05, "Vzz_1e21_V_per_m2": -0.66, "asymmetry": 0, "Vzz_axis": "along c"}}}, "ground_state": {"method": "r²SCAN+rVV10", "program": "dft", "energy_above_hull_meV_per_atom": 2, "magnetic_order": "none"}, "notes_on_the_results": {"notes": ["By Löwdin's projections, Sn's valence shell holds 1.31 s and 2.23 p electrons, of which the p orbital along the axis of Vzz holds 0.75 electrons, and the two across it 0.74 each on average. These counts move charge from anions to cations, so they compare only between sites with like neighbours, and to about 0.03 electron. So small an imbalance says little about the gradient. In a few test crystals an s electron was worth about +3.6 mm/s of shift, and a p electron −0.4.", "The remaining notes are on the crystal's structure and ground state.", "At its size, the gap in r²SCAN+rVV10 is typically 20 to 40% too narrow, by our tests, and can be under half the real one."]}, "run_times": {"this_property": ["r²SCAN+rVV10 single point with electric field gradients (8 atoms, 200 k-points): 16 s on 4 vCPUs (AMD EPYC).", "r²SCAN+rVV10 single point (8 atoms, 200 k-points): 48 s on 4 vCPUs (Intel Xeon).", "Together these used 4.3 vCPU-minutes."]}}